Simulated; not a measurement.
{"formula": "FeNi4Pt7", "space_group": "P-1", "property": "Bader charges", "method": {"name": "r²SCAN, with Bader's analysis of the density", "program": "our DFT code", "known_error": "In our tests on over 100 crystals, our DFT code's and VASP's mean charges of an element differed by 0.01 e in the median, and by about 0.3 e at most, in perchlorates, where our DFT code's match a calculation with all the electrons."}, "notes": ["Sites are numbered by element in the order of the structure's list, and are given only where an element's atoms differ by 0.05 e or more.", "A Bader charge is not an oxidation state: in a salt it's usually smaller, and in an alloy it also counts how the atoms share the space.", "Our own script averages the atoms' charges, and gives any maximum of the density on a bond between two like atoms of a non-metal or metalloid to those atoms.", "Electrons between the atoms, as in an electride, count as an atom's unless the density has a maximum there.", "The values leave out spin–orbit coupling.", "The remaining notes are on the crystal's structure and ground state.", "r²SCAN puts the magnetic metals Cr, Fe and Co too low in energy beside many of their compounds, so one that has been made can seem unstable, most of all where that element is among its competing phases.", "r²SCAN can give a metal moments that are too large, or that the real one lacks, and can choose the wrong order."], "structure": {"cell": {"a": 4.684, "b": 5.358, "c": 7.102, "alpha": 77.45, "beta": 71.28, "gamma": 88.96}, "sites": [["Fe", "1a", 0, 0, 0], ["Ni", "2i", 0.1707, 0.4159, 0.336], ["Ni", "2i", 0.3386, 0.8347, 0.6651], ["Pt", "1c", 0, 0.5, 0], ["Pt", "2i", 0.1618, 0.9175, 0.3404], ["Pt", "2i", 0.3231, 0.3334, 0.665], ["Pt", "2i", 0.4904, 0.7504, 0.9982]], "relaxed_in": "r²SCAN", "starting_structure": "a calculated one from the Alexandria database"}, "values": {"mean_charges_e": {"Fe": 0.94, "Ni": 0.4, "Pt": -0.36}, "charges_of_unlike_sites_e": {"Ni1": 0.43, "Ni2": 0.38, "Pt1": -0.36, "Pt2": -0.37, "Pt3": -0.39, "Pt4": -0.34}, "mean_basin_volumes_Å3": {"Fe": 9.5, "Ni": 10.3, "Pt": 16.3}}, "ground_state": {"method": "r²SCAN", "program": "our DFT code", "energy_above_hull_meV_per_atom": 59, "magnetic_order": "ferromagnetic"}, "run_times": {"this_property": ["Our DFT code, r²SCAN single point with Bader charges (12 atoms, 540 k-points, spin-polarised): 2.7 min on 16 vCPUs (AMD EPYC)."]}}